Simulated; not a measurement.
{"formula": "EuCu2Ge2", "space_group": "I4/mmm", "property": "Bader charges", "method": {"name": "r²SCAN, with Bader's analysis of the density", "program": "our DFT code", "known_error": "In our tests on over 100 crystals, our DFT code's and VASP's mean charges of an element differed by 0.01 e in the median, and by about 0.3 e at most, in perchlorates, where our DFT code's match a calculation with all the electrons."}, "notes": ["A Bader charge is not an oxidation state: in a salt it's usually smaller, and in an alloy it also counts how the atoms share the space.", "Our own script averages the atoms' charges, and gives any maximum of the density on a bond between two like atoms of a non-metal or metalloid to those atoms.", "Electrons between the atoms, as in an electride, count as an atom's unless the density has a maximum there.", "The remaining notes are on the crystal's structure and ground state.", "r²SCAN puts Eu's filled 4f levels too high, which narrows the gap of a compound of divalent Eu or closes it, and its volume can be 5% too small. It also binds trivalent Eu too weakly, by about 0.6 eV for each Eu atom beyond its usual error, in our test against measurement.", "r²SCAN can choose the wrong magnetic order in a metal."], "values": {"mean_charges_e": {"Eu": 1.37, "Cu": -0.14, "Ge": -0.55}, "mean_basin_volumes_Å3": {"Eu": 18.9, "Cu": 14.6, "Ge": 20.1}}, "structure": {"cell": {"a": 4.171, "c": 10.149}, "sites": [["Eu", "2a", 0, 0, 0], ["Cu", "4d", 0, 0.5, 0.25], ["Ge", "4e", 0, 0, 0.3758]], "relaxed_in": "r²SCAN", "starting_structure": "a calculated one from the Materials Project"}, "ground_state": {"method": "r²SCAN", "program": "our DFT code", "energy_above_hull_meV_per_atom": 0, "magnetic_order": "antiferromagnetic"}, "run_times": {"this_property": ["Our DFT code, r²SCAN single point with Bader charges (10 atoms, 576 k-points, spin-polarised): 69 s on 16 vCPUs (AMD EPYC)."]}}